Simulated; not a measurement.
{"formula": "MoIrPt", "space_group": "Imm2", "property": "optical response and colour of a metal", "method": {"name": "r²SCAN", "program": "dft", "known_error": "In our tests on 21 metals, its reflectance near 633 nm missed the measured one by 4 percentage points in the median, but by 19 to 28 in copper, TiN and AuAl₂, and in an earlier test by 38 in VN."}, "notes": ["The spectrum is that of independent particles, without local fields or spin–orbit coupling. The free electrons' damping isn't calculated, but taken as 0.1 eV. The transitions between bands are smeared by 0.1 eV, and their lifetimes, which would smooth peaks and dips, are left out.", "A reflectance is a flat surface's at normal incidence, and the colour is that of its mirror reflection in daylight. They and ε are means over polarisations. The film is free-standing and has that mean ε, and the sunlight is AM1.5G. The sphere is far smaller than the wavelength, and a value for a range is a mean over photon energy. The dip is the lowest clear local minimum from 390 to 750 nm, and its place is only rough.", "The lowest plasmon is taken as the first energy at which ε₁ rises through zero with an ε₂ under 2, or under 5 if that zero is sharp. The strongest peak of energy loss can lie far higher. Over 8 eV ε₁ often grazes zero, so the plasmon can be many eV wide, and another zero could have counted. Its energy hasn't been tested against measurement."], "structure": {"cell": {"a": 2.744, "b": 3.895, "c": 8.35}, "sites": [["Mo", "2a", 0, 0, 0], ["Ir", "2a", 0, 0, 0.3449], ["Pt", "2a", 0, 0, 0.6715]], "relaxed_in": "r²SCAN", "starting_structure": "a calculated one from the Alexandria database"}, "values": {"unscreened_plasma_energy_of_free_electrons_eV": 6.44, "least_unscreened_plasma_energy_over_polarisations_eV": 4.23, "polarisation_of_plasmon_and_onset": "along a", "lowest_plasmon_eV": 12.99, "interband_onset_eV": null, "reflectance_percent": {"450 nm": 67, "550 nm": 66, "633 nm": 66, "650 nm": 66}, "permittivity_at_633_nm": {"ε1": 2.5, "ε2": 47}, "dip_in_reflectance": {"wavelength_nm": 740, "reflectance_percent": 64}, "interband_ε2": {"0.5 eV": 39, "0.75 eV": 40, "1 eV": 41, "1.25 eV": 47, "1.5 eV": 45, "2 eV": 45, "3 eV": 32, "5 eV": 9.7}, "colour_CIELAB": {"L*": 85, "a*": -1, "b*": -1, "C*": 1}, "sunlight_absorbed_by_an_opaque_piece_percent": 32, "daylight_through_a_10_nm_film_percent": 8, "width_of_hyperbolic_range_eV": 0.0, "absorption_of_a_small_sphere_in_water_um2_per_um3": {"400 to 700 nm": 6.5, "700 to 1350 nm": 2.7}, "mean_interband_ε2_from_800_to_2500_nm": 43}, "ground_state": {"method": "r²SCAN", "program": "dft", "energy_above_hull_meV_per_atom": 66, "magnetic_order": "none"}, "notes_on_the_results": {"notes": ["The free electrons' plasma energy is 6.44 eV (8.5 along a, 5.8 along b and 4.2 along c). The plasmon is given for light polarised along a, where the crystal conducts best. That polarisation's ε₁ first rises through zero at 1.64 eV, but with an ε₂ of 35 that is too damped to count as a plasmon. The lowest zero that is sharp, or has little loss, is the plasmon at 12.99 eV.", "Up to 8 eV, the mean ε₂ of the transitions between bands has a local peak of 49 at 1.8 eV. For light polarised along a, the ε₂ of the transitions between bands is already over 1 at 0.3 eV, the lowest energy that is looked at, so no onset is given. A clear window, in which it stays under 1 just above the plasmon, is looked for only where the plasmon lies under 5 eV.", "At 633 nm, by axis, ε is −1.4 + 40i along a, 7.6 + 45i along b and 1.4 + 56i along c. Depending on the polarisation, it reflects 65% along a, 64% along b and 68% along c, a contrast of 5 points by the unrounded values.", "The absorption of a small sphere of it in water has no strong, clear peak between 0.5 and 5 eV, but rises to 46 μm² per μm³ by 5 eV. The sphere's plasmon needs ε₁ near −3.5 and a small ε₂.", "From 0.47 eV to 1.63 eV, ε₁ is negative for one polarisation and positive for another, and that is the widest of several such stretches. But to count as hyperbolic it has to be larger in size than ε₂ in both, and no such range is 0.05 eV wide. Within that stretch it comes nearest at 1.07 eV, where ε is −29 + 37i along a, 23 + 60i along b and 34 + 44i along c.", "The remaining notes are on the crystal's structure and ground state.", "Spin–orbit coupling takes the ground state's density of states at the Fermi level from 0.61 to 0.73 per eV per atom."]}, "run_times": {"this_property": ["r²SCAN single point with independent-particle optics (3 atoms, 1,296 k-points, 56 bands, k·p interpolation between the k-points): 60 s on 4 vCPUs (AMD EPYC)."]}}